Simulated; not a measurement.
{"material": "amorphous Si₂N₂O", "defect": "O vacancy", "method": "These results are calculated by density functional theory, in the hybrid HSE06 unless a key names another functional. The film is modelled by 6 periodic cells, with no surface, which were chosen from 32 for a low energy, a wide gap and few dangling bonds. First the learned potential PET-MAD-S 1.6 quenched 1 from the melt at about 60 K/ps, with springs to keep hot anions from pairing; learned NEP potentials quenched 5 from the melt at about 4 K/ps and a chosen density, with springs against gas molecules, and the learned PET-MAD-S 1.6 annealed those. r²SCAN then aged each by keeping whichever of over 100 local disturbances lowered it, and r²SCAN+rVV10 relaxed it to zero stress. Plain r²SCAN then relaxed its atoms once more. Each site is a random O atom of a cell. The film only relaxes about the defect, and isn't melted or annealed with it. The search can move the defect by a bond or more, and to another place at each charge. Our plane-wave PAW DFT code relaxed each charge at fixed volume and spin, first in r²SCAN (500 eV) from distorted starts and from the neighbouring charges' structures, and then in HSE06 (450 eV) from the best of those, at the k-point (¼, ¼, ¼), with Γ too for the band edges. Spin–orbit coupling and zero-point motion are left out. Charged cells have Kumagai and Oba's correction, and vertical levels that of Gake et al., both in our own code, with the film's dielectric constants from perturbation theory in r²SCAN, at Γ in one to three of its cells.", "known_error": "In our tests, mostly on vacancies, H and main-group guests in oxides and nitrides, a site's thermodynamic level in HSE06 moved by 0.05 eV in VASP at the same structures (root mean square), by 0.2 in a cell four times as large, and by 0.2 with 60% more starts, which moved a mean of six sites by 0.1. Most hardly moved, and a few by 1 eV or more. Those starts moved HSE06's vertical levels by 0.4 eV, and formation energies in both HSE06 and r²SCAN by 0.2, apart from two sites in Si₃N₄. Where we compared them, HSE06's gaps of such cells lay from about 1.5 eV under measured ones (SiO₂ and AlN) to about 1 over (Nb₂O₅), so whether a level near an edge is in a real film's gap isn't settled.", "check_against_measurements": "We found no measured level of an identified defect in an amorphous nitride. In HSE06, eleven vertical levels in amorphous oxides were 0.9 eV from measured absorption, photoemission and detrapping energies (root mean square), which misses our bar of 0.6, though an absorption also has the attraction that these leave out. The error in a change was 1.2 eV, against 2.1 for predicting none. HSE06's thermodynamic levels in two silicate glasses failed against redox potentials in melts: under 80% of pairs were in order, and changes were worse than predicting none. A melt compensates each charge and these cells don't, and the errors follow the defect's charge, by about 1 eV for each unit.", "definitions": "A level is the Fermi level at which two relaxed charges are equal in energy, whatever barrier lies between them. A vertical level keeps the atoms of its first charge, and has no attraction between electron and hole. Each method's edges are its own highest filled and lowest empty levels of the same cell with nothing added. They can be tail states, and they and the film's own traps can lie on the miscoordinated atoms that a fast quench leaves. U is the level at which a charge gains an electron less that at which it loses one. It is given only at sites where every carrier is on or beside the defect, so its mean needn't be the difference of the mean levels. A carrier counts as spread if under about half of it lies in a sphere of 15 atoms' volume. So small a cell can't hold a shallow, hydrogen-like state. A state with no unpaired electron is spin-restricted. Each method has its own state of each charge, which is the lowest that it found, except that one with a spread carrier has to be 0.7 eV lower to count, and one with a carrier trapped elsewhere 0.5 eV. Charges that weren't tried can be lower, as the film itself can trap further carriers. A bond is any contact within 0.45 Å of the covalent radii's sum that no third atom bridges at over 80°. Formation energies have the Fermi level at the method's own valence edge, and exchange atoms with O₂ molecules. They leave out what the glass itself gained, where undoing the defect shows a gain. That as first relaxed is of the vacancy where it was made, with no search. An atom's spin or share is that in its Voronoi cell.", "charges_tried": ["+2", "+1", "0", "−1", "−2"], "site": "5 of 12", "place_angstrom": [2.84, 9.79, 6.75], "bonds_of_the_O_that_was_there_in_r2scan": "Si at 1.62, Si at 1.64 Å", "the_host_cells_atoms_by_number_of_bonds_in_r2scan": {"N": {"2": 1, "3": 41, "4": 2}, "O": {"2": 22}, "Si": {"4": 43, "5": 1}}, "structure_before_relaxing_made_from_the_r2scan_host": {"lattice_angstrom": [[11.337, 0.254, -0.166], [0.25, 10.984, -0.148], [-0.163, -0.148, 10.613]], "positions_angstrom": {"N1": [8.77, 9.13, 2.86], "N2": [8.17, 6.69, 4.06], "N3": [2.21, 6.44, 2.21], "N4": [10.74, 3.15, 1.56], "N5": [10.92, 9.67, 0.27], "N6": [0.51, 2.91, 10.1], "N7": [9.17, 7.46, 9.51], "N8": [11.46, 5.09, 3.51], "N9": [9.17, 4.62, 10.14], "N10": [5.64, 9.97, 2.73], "N11": [2.77, 4.83, 10.33], "N12": [8.68, 7.69, 6.68], "N13": [3.48, 1.18, 2.65], "N14": [6.34, 8.63, 5.38], "N15": [10.79, 10.63, 2.88], "N16": [7.32, 0.22, 6.13], "N17": [9.13, 4.55, 5.44], "N18": [8.39, 0.29, 0.86], "N19": [7.36, 4.24, 8.06], "N20": [2.13, 9.41, 2.17], "N21": [6.39, 2.25, 1.66], "N22": [6.63, 4.73, 0.22], "N23": [3.69, 10.61, 0.24], "N24": [2.83, 3.4, 8.26], "N25": [6.66, 5.74, 5.85], "N26": [4.66, 9.15, 8.93], "N27": [-0.02, 8.02, 7.86], "N28": [7.24, 9.33, 8.19], "N29": [7.6, 2.59, 5.81], "N30": [10.2, 1.32, 5.37], "N31": [10.31, 1.21, 9.96], "N32": [4.44, 4.2, 2.03], "N33": [9.78, 2.94, 7.61], "N34": [3.45, 2.3, 0.21], "N35": [5.73, 0.41, 10.11], "N36": [-0.3, 5.66, 1.09], "N37": [4.19, 8.08, 0.94], "N38": [4.15, 10.43, 4.59], "N39": [1.0, 0.55, 1.45], "N40": [5.65, 1.64, 4.31], "N41": [7.08, 4.03, 3.27], "N42": [8.21, 1.09, 3.54], "N43": [3.41, 0.74, 8.56], "N44": [2.04, 3.66, 2.07], "O45": [8.64, 6.83, 1.38], "O46": [0.62, 1.98, 3.82], "O47": [6.75, 6.8, 8.35], "O48": [4.02, 7.91, 3.65], "O49": [6.67, 9.06, 0.22], "O50": [5.06, 2.29, 6.97], "O51": [0.52, 1.46, 7.72], "O52": [2.27, 8.54, 9.3], "O53": [2.73, 1.44, 6.12], "O54": [5.36, 10.58, 6.89], "O55": [0.43, 7.13, 10.02], "O56": [11.25, 7.84, 2.88], "O57": [0.29, 3.57, 5.98], "O58": [11.05, 6.5, 5.73], "O59": [10.46, 8.98, 5.14], "O60": [1.41, 10.69, 4.75], "O61": [4.72, 5.31, 7.98], "O62": [9.66, 9.9, 8.8], "O63": [2.25, 6.2, 8.05], "O64": [7.69, 2.3, 9.94], "O65": [6.42, 7.59, 2.35], "Si66": [3.5, 2.73, 1.89], "Si67": [10.39, 7.86, 6.36], "Si68": [8.01, 7.57, 2.63], "Si69": [0.58, 3.35, 2.93], "Si70": [7.11, 1.43, 0.35], "Si71": [10.76, 5.04, 5.11], "Si72": [2.3, 3.22, 9.9], "Si73": [8.93, 10.81, 2.35], "Si74": [6.29, 5.47, 7.53], "Si75": [9.74, 10.73, 10.17], "Si76": [7.59, 3.95, 9.79], "Si77": [2.58, -0.01, 1.77], "Si78": [4.69, 0.44, 3.59], "Si79": [3.08, 7.94, 2.29], "Si80": [6.16, 4.05, 1.64], "Si81": [10.33, 8.99, 3.55], "Si82": [6.17, 1.63, 5.98], "Si83": [8.44, 3.68, 6.85], "Si84": [0.15, 1.75, 0.7], "Si85": [1.32, 7.36, 8.69], "Si86": [10.75, 4.36, 0.34], "Si87": [8.49, 1.17, 5.27], "Si88": [0.49, 6.15, 2.53], "Si89": [9.52, 6.41, 0.11], "Si90": [6.78, 9.85, 6.6], "Si91": [10.94, 2.48, 6.42], "Si92": [6.19, 9.74, 9.46], "Si93": [2.82, 10.85, 5.51], "Si94": [10.83, 2.22, 8.73], "Si95": [7.42, 7.27, 5.51], "Si96": [6.92, 2.29, 3.3], "Si97": [4.01, 0.77, 10.15], "Si98": [7.69, 5.04, 4.53], "Si99": [-0.05, 0.58, 4.32], "Si100": [3.54, 8.89, 10.19], "Si101": [3.5, 2.04, 7.45], "Si102": [8.02, 7.8, 8.29], "Si103": [5.09, 9.05, 4.19], "Si104": [0.59, 9.96, 1.65], "Si105": [10.56, 8.5, 9.36], "Si106": [3.0, 5.06, 1.48], "Si107": [4.04, 10.19, 7.76], "Si108": [3.27, 5.05, 8.63], "Si109": [5.71, 8.76, 1.49]}}, "gap_in_hse06_ev": 4.71, "gap_in_r2scan_ev": 3.81, "levels": [{"charges": "+2/+1", "above_valence_edge_in_hse06_ev": 1.44, "below_conduction_edge_in_hse06_ev": 3.27, "above_valence_edge_in_r2scan_ev": 0.75}, {"charges": "+1/0", "above_valence_edge_in_hse06_ev": 1.48, "below_conduction_edge_in_hse06_ev": 3.24, "above_valence_edge_in_r2scan_ev": 0.98}, {"charges": "0/−1", "above_valence_edge_in_hse06_ev": 3.65, "below_conduction_edge_in_hse06_ev": 1.06, "above_valence_edge_in_r2scan_ev": 2.84}, {"charges": "−1/−2", "above_valence_edge_in_hse06_ev": 2.35, "below_conduction_edge_in_hse06_ev": 2.36, "above_valence_edge_in_r2scan_ev": 1.7, "notes_on_hse06": ["Here a carrier lies mainly on the film's atoms beyond the defect's first neighbours at charge −2, in a trap that the film has anyway or that the defect made, or the defect has moved."]}, {"charges": "0/−2", "above_valence_edge_in_hse06_ev": 3.0, "below_conduction_edge_in_hse06_ev": 1.71, "above_valence_edge_in_r2scan_ev": 2.27, "notes_on_hse06": ["Here a carrier lies mainly on the film's atoms beyond the defect's first neighbours at charge −2, in a trap that the film has anyway or that the defect made, or the defect has moved."]}], "vertical_levels": [{"from_charge": "+1", "to_charge": "+2", "above_valence_edge_in_hse06_ev": -0.76, "below_conduction_edge_in_hse06_ev": 5.47, "notes_on_hse06": ["Here it lies within the valence band."]}, {"from_charge": "+1", "to_charge": "0", "above_valence_edge_in_hse06_ev": 3.31, "below_conduction_edge_in_hse06_ev": 1.4}, {"from_charge": "0", "to_charge": "+1", "above_valence_edge_in_hse06_ev": -0.05, "below_conduction_edge_in_hse06_ev": 4.76, "notes_on_hse06": ["Here it lies within the valence band."]}, {"from_charge": "−1", "to_charge": "0", "above_valence_edge_in_hse06_ev": 0.84, "below_conduction_edge_in_hse06_ev": 3.87}, {"from_charge": "−1", "to_charge": "−2", "above_valence_edge_in_hse06_ev": 4.74, "below_conduction_edge_in_hse06_ev": -0.03, "notes_on_hse06": ["Here it lies within the conduction band."]}], "u_by_charge_in_hse06_ev": {"+1": 0.03, "0": 2.18}, "neutral_formation_energy_as_first_relaxed_in_hse06_ev": 5.26, "neutral_formation_energy_as_first_relaxed_in_r2scan_ev": 5.44, "states_in_hse06": [{"charge": "+2", "unpaired_electrons": 0, "lowest_of_the_charges_tried_at_fermi_levels": "below 1.44 eV", "formation_energy_in_hse06_ev": 1.65, "formation_energy_in_r2scan_ev": 2.99, "correction_included_in_hse06_ev": 0.74, "O_atoms_that_moved_over_1.2_angstrom_and_may_have_moved_the_defect": 2, "unpaired_electrons_tried_in_either_method": [0], "starts": {"HSE06": 1, "r²SCAN": 10}, "largest_force_ev_per_angstrom": 0.048, "relaxed_positions_of_atoms_that_moved_over_0.15_angstrom": {"N13": [3.31, 1.17, 2.92], "N26": [4.53, 9.1, 9.08], "N27": [0.07, 8.0, 7.99], "N36": [-0.19, 5.8, 0.91], "N43": [3.25, 0.64, 8.49], "O46": [0.47, 2.07, 3.76], "O52": [2.6, 9.03, 7.29], "O53": [2.76, 1.73, 5.94], "O54": [5.12, 10.31, 6.89], "O55": [2.06, 8.29, 9.75], "O60": [1.51, 10.92, 4.58], "O62": [9.58, 10.07, 8.73], "O63": [2.39, 6.36, 8.0], "Si78": [4.85, 0.42, 3.53], "Si85": [1.81, 7.87, 8.18], "Si86": [10.8, 4.45, 0.24], "Si93": [2.96, 11.59, 4.66], "Si100": [3.46, 8.85, 10.37], "Si105": [10.46, 8.74, 9.2], "Si107": [3.84, 9.98, 7.8]}}, {"charge": "+1", "unpaired_electrons": 1, "carriers": "on or beside the defect", "lowest_of_the_charges_tried_at_fermi_levels": "above 1.44 eV and below 1.48 eV", "formation_energy_in_hse06_ev": 3.09, "formation_energy_in_r2scan_ev": 3.75, "correction_included_in_hse06_ev": 0.15, "O_atoms_that_moved_over_1.2_angstrom_and_may_have_moved_the_defect": 2, "shortest_new_or_shortened_unbridged_contacts_between_the_films_cations": ["Si93–Si107 at 2.63 Å"], "atoms_with_most_spin": [{"atom": "Si93", "spin": 0.45, "from_where_the_vacancy_was_made_angstrom": 1.7, "bonds": "O at 1.62, O at 1.63, N at 1.68, Si at 2.63 Å"}, {"atom": "Si107", "spin": 0.14, "from_where_the_vacancy_was_made_angstrom": 1.4, "bonds": "O at 1.64, O at 1.68, N at 1.74, N at 1.77, Si at 2.63 Å"}], "unpaired_electrons_tried_in_either_method": [1], "starts": {"HSE06": 1, "r²SCAN": 20}, "largest_force_ev_per_angstrom": 0.024, "relaxed_positions_of_atoms_that_moved_over_0.15_angstrom": {"N26": [4.51, 9.09, 9.02], "N27": [0.05, 7.95, 8.01], "N36": [-0.19, 5.79, 0.93], "N43": [3.26, 0.65, 8.5], "O52": [2.58, 8.91, 7.31], "O53": [2.74, 1.63, 6.02], "O54": [5.16, 10.34, 6.91], "O55": [2.06, 8.19, 9.76], "O62": [9.59, 10.05, 8.74], "O63": [2.35, 6.28, 7.96], "Si85": [1.78, 7.79, 8.2], "Si93": [2.85, 11.04, 5.5], "Si100": [3.46, 8.83, 10.32], "Si105": [10.45, 8.72, 9.23], "Si107": [3.78, 10.0, 7.72]}}, {"charge": "0", "unpaired_electrons": 0, "carriers": "on or beside the defect", "lowest_of_the_charges_tried_at_fermi_levels": "above 1.48 eV and below 3.00 eV", "formation_energy_in_hse06_ev": 4.57, "formation_energy_in_r2scan_ev": 4.72, "O_atoms_that_moved_over_1.2_angstrom_and_may_have_moved_the_defect": 2, "shortest_new_or_shortened_unbridged_contacts_between_the_films_cations": ["Si93–Si107 at 2.28 Å"], "other_minima": [{"uncorrected_energy_over_this_in_hse06_ev": 0.69, "unpaired_electrons": 0}], "unpaired_electrons_tried_in_either_method": [0, 2], "starts": {"HSE06": 2, "r²SCAN": 38}, "largest_force_ev_per_angstrom": 0.036, "relaxed_positions_of_atoms_that_moved_over_0.15_angstrom": {"N26": [4.44, 9.15, 8.93], "N27": [-0.01, 7.9, 8.06], "N36": [-0.18, 5.79, 0.93], "N43": [3.25, 0.7, 8.51], "O52": [2.51, 8.78, 7.34], "O53": [2.78, 1.64, 6.0], "O54": [5.21, 10.44, 6.95], "O55": [2.03, 8.14, 9.81], "O62": [9.57, 10.05, 8.76], "Si85": [1.73, 7.72, 8.24], "Si92": [5.99, 9.71, 9.39], "Si93": [2.89, 10.97, 5.61], "Si97": [3.9, 0.7, 10.07], "Si105": [10.42, 8.71, 9.26], "Si107": [3.65, 10.07, 7.56]}}, {"charge": "−1", "unpaired_electrons": 1, "carriers": "on or beside the defect", "formation_energy_in_hse06_ev": 8.22, "formation_energy_in_r2scan_ev": 7.56, "correction_included_in_hse06_ev": 0.3, "O_atoms_that_moved_over_1.2_angstrom_and_may_have_moved_the_defect": 1, "shortest_new_or_shortened_unbridged_contacts_between_the_films_cations": ["Si93–Si107 at 2.31 Å"], "atoms_with_most_spin": [{"atom": "Si100", "spin": 0.56, "from_where_the_vacancy_was_made_angstrom": 3.6, "bonds": "N at 1.73, N at 1.76, N at 1.77 Å"}], "other_minima": [{"uncorrected_energy_over_this_in_hse06_ev": -0.26, "unpaired_electrons": 1, "carriers": "some trapped elsewhere in the film"}], "unpaired_electrons_tried_in_either_method": [1], "starts": {"HSE06": 2, "r²SCAN": 38}, "largest_force_ev_per_angstrom": 0.034, "relaxed_positions_of_atoms_that_moved_over_0.15_angstrom": {"N16": [8.2, -0.51, 5.88], "N17": [9.0, 4.41, 5.43], "N26": [4.52, 9.26, 8.75], "N27": [-0.17, 7.83, 7.86], "N29": [7.57, 2.23, 6.04], "N36": [-0.2, 5.71, 0.96], "O45": [8.76, 6.76, 1.47], "O49": [6.52, 9.13, 0.09], "O50": [4.91, 2.59, 6.89], "O52": [2.07, 9.16, 8.06], "O53": [2.72, 1.57, 6.04], "O54": [6.01, 11.18, 6.62], "O55": [0.83, 7.74, 9.98], "O58": [10.9, 6.38, 5.71], "O59": [10.59, 8.82, 5.11], "O63": [2.36, 6.42, 8.09], "Si71": [10.65, 4.96, 5.06], "Si82": [5.95, 1.66, 6.05], "Si83": [8.37, 3.52, 6.87], "Si85": [1.41, 7.7, 8.45], "Si87": [8.56, 0.95, 5.29], "Si90": [7.11, 9.94, 6.47], "Si92": [6.07, 9.8, 9.29], "Si93": [2.93, 10.92, 5.62], "Si101": [3.41, 2.16, 7.4], "Si107": [3.36, 10.12, 7.74]}}, {"charge": "−2", "unpaired_electrons": 0, "carriers": "some trapped elsewhere in the film", "lowest_of_the_charges_tried_at_fermi_levels": "above 3.00 eV", "formation_energy_in_hse06_ev": 10.57, "formation_energy_in_r2scan_ev": 9.27, "correction_included_in_hse06_ev": 1.07, "O_atoms_that_moved_over_1.2_angstrom_and_may_have_moved_the_defect": 2, "shortest_new_or_shortened_unbridged_contacts_between_the_films_cations": ["Si93–Si107 at 2.26 Å", "Si73–Si84 at 2.65 Å"], "trapped_pairs": [{"what": "a pair of electrons", "mainly_on": [{"atom": "Si84", "share": 0.22, "from_where_the_vacancy_was_made_angstrom": 6.5, "bonds": "N at 1.70, N at 1.72, N at 1.75, Si at 2.65 Å"}, {"atom": "N18", "share": 0.16, "from_where_the_vacancy_was_made_angstrom": 7.1, "bonds": "Si at 1.74, Si at 1.76, Si at 1.79 Å"}, {"atom": "Si73", "share": 0.11, "from_where_the_vacancy_was_made_angstrom": 6.7, "bonds": "N at 1.74, N at 1.79, N at 1.99, N at 2.00, Si at 2.65 Å"}]}], "unpaired_electrons_tried_in_either_method": [0], "starts": {"HSE06": 1, "r²SCAN": 34}, "largest_force_ev_per_angstrom": 0.043, "relaxed_positions_of_atoms_that_moved_over_0.15_angstrom": {"N6": [0.45, 3.22, 9.88], "N15": [10.91, 10.5, 3.07], "N18": [8.15, 0.15, 0.74], "N23": [3.45, 10.6, 0.21], "N26": [4.4, 9.13, 8.93], "N27": [-0.02, 7.84, 8.12], "N31": [10.21, 1.31, 10.08], "N35": [5.52, 0.4, 10.07], "N36": [-0.2, 5.75, 0.98], "N39": [0.86, 0.53, 1.6], "N43": [3.21, 0.7, 8.49], "O49": [6.53, 9.05, 0.12], "O52": [2.43, 8.82, 7.38], "O53": [2.8, 1.65, 6.01], "O54": [5.23, 10.44, 7.0], "O55": [2.01, 8.1, 9.84], "O58": [11.07, 6.38, 5.9], "O59": [10.51, 8.83, 5.27], "O60": [1.52, 10.79, 4.88], "Si67": [10.38, 7.73, 6.49], "Si70": [6.96, 1.36, 0.29], "Si73": [9.2, 11.04, 2.19], "Si84": [-0.62, 1.38, 1.34], "Si85": [1.71, 7.71, 8.28], "Si86": [10.87, 4.38, 0.23], "Si92": [5.95, 9.73, 9.37], "Si93": [2.96, 10.98, 5.63], "Si94": [10.84, 2.3, 8.87], "Si97": [3.8, 0.72, 10.07], "Si100": [3.41, 8.84, 10.28], "Si105": [10.4, 8.67, 9.32], "Si107": [3.63, 10.06, 7.57]}}]}